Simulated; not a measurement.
{"material": "amorphous Al₀.₇B₀.₃O₁.₅ on 4H-SiC", "family": "amorphous insulators on GaN and silicon carbide", "design": {"channel": "4H-SiC", "host": "Al", "guest": "B", "share": 0.3, "nitrogen": 0}, "what": "one periodic stack of amorphous Al₀.₇B₀.₃O₁.₅ and 4H-SiC(0001), with two interfaces", "formula": "Al32B14C120H24O81Si120", "method": "Quenched from the melt with the learned potential PET-MAD, and partly relaxed in r²SCAN with the channel's inner planes held. The barriers use this stack's line-up, HSE06 edges for the channel, and dielectric-dependent PBE0 edges for the vibrating glass. The channel is two mirrored halves, whose backs are capped with hydrogen and face each other across a gap.", "check_against_measurements": {"summary": "Barriers for holes were compared with 18 photoemission values from three groups, mostly of simple oxides on GaN. A change of insulator within one group's values was 0.63 eV off, against 1.03 eV for predicting no change, but among the metal oxides alone it was hardly better than predicting no change. Barriers for electrons failed the same check (1.6 eV off, no better than no change), and oxynitrides, the interface's own dipole and the other properties are unchecked.", "properties": {"barrier for holes": {"bar": "missed, with an error in a change of 0.63 eV, where 0.5 was allowed and predicting no change gives 1.03", "least_change_taken_as_resolved": "0.65 eV"}}, "failed": {"barrier for electrons": "an error in a change of 1.63 eV, against a bar of 0.50 and 1.60 for predicting no change"}}, "known_limit": "Against 12 measured cases on GaN and SiC, ten of this method's conduction edges were within about 0.8 eV, as often high as low. MgO's was about 3 eV too low, and that of an oxide of Al and Ti 1.5 eV too high. So a change in the barrier for electrons between insulators was no better than predicting none.", "caveats": ["By our own rule, a cell is partly crystallised if its cations' strongest Bragg peak is over half a perfect crystal's. Glassy ones have 0.15 to 0.4 of it, and some lie between.", "The hybrid's gaps of these glasses can miss those of real films by about 2 eV either way. Silica's is 9.9 eV against a measured 8.9 (Afanas'ev and Stesmans, 2000), and MgO's barriers on GaN are 2.3 eV for holes and 0.1 for electrons, against a measured 1.2 and 2.8 (Supardan and colleagues, 2019)."], "against_photoemission": "This very pair wasn't compared. In the check's Al₂O₃ on 4H-SiC, the insulator's conduction edge over the channel's valence edge is 0.82 eV below one group's measured value, and the barrier for holes is 0.71 eV above one group's measured value. This design may miss by another amount.", "quench_ps": 13.8, "partly_crystallised": false, "strongest_bragg_peak_of_the_cations": 0.199, "barriers_ev": {"electrons": 1.603, "holes": 3.421}, "r2scan_gap_at_one_k_point_ev": 2.578, "largest_force_left_ev_angstrom": 0.159, "structure_from_learned_potential": {"lattice_angstrom": [[9.228, 5.328, 0.0], [-9.228, 5.328, 0.0], [0.0, 0.0, 45.461]], "sites_fractional": [["Si", 0.9861, 0.4992, 0.6052], ["Si", 0.1651, 0.8344, 0.6013], ["Si", 0.0017, 0.0042, 0.6034], ["Si", 0.1661, 0.3351, 0.6034], ["Si", 0.325, 0.6697, 0.6029], ["Si", 0.3281, 0.1761, 0.6052], ["Si", 0.5021, 0.506, 0.6025], ["Si", 0.6616, 0.8345, 0.6009], ["Si", 0.4997, 0.0021, 0.6042], ["Si", 0.6662, 0.3387, 0.6031], ["Si", 0.835, 0.6768, 0.6008], ["Si", 0.8312, 0.1704, 0.6037], ["C", 0.1581, 0.6639, 0.589], ["C", 0.3331, 0.0066, 0.5913], ["C", 0.1643, 0.1701, 0.5885], ["C", 0.3318, 0.5047, 0.5902], ["C", 0.4941, 0.8342, 0.5887], ["C", 0.4973, 0.3354, 0.5898], ["C", 0.6666, 0.6716, 0.5874], ["C", 0.8321, 0.003, 0.5898], ["C", 0.6648, 0.1689, 0.5895], ["C", 0.8296, 0.5054, 0.5884], ["C", 0.0028, 0.8393, 0.588], ["C", 0.9985, 0.3375, 0.5907], ["Si", 0.1644, 0.6651, 0.5475], ["Si", 0.3338, 0.0021, 0.5483], ["Si", 0.1664, 0.1671, 0.5475], ["Si", 0.3329, 0.501, 0.5479], ["Si", 0.4986, 0.8332, 0.5473], ["Si", 0.4993, 0.3332, 0.548], ["Si", 0.6665, 0.6671, 0.5467], ["Si", 0.8335, 0.001, 0.5478], ["Si", 0.6662, 0.1668, 0.5479], ["Si", 0.833, 0.5009, 0.5474], ["Si", 0.0007, 0.8344, 0.5469], ["Si", 0.9997, 0.3343, 0.5483], ["C", 0.1667, 0.5, 0.5337], ["C", 0.3333, 0.8333, 0.5337], ["C", 0.1667, 1.0, 0.5337], ["C", 0.3333, 0.3333, 0.5337], ["C", 0.5, 0.6667, 0.5337], ["C", 0.5, 0.1667, 0.5337], ["C", 0.6667, 0.5, 0.5337], ["C", 0.8333, 0.8333, 0.5337], ["C", 0.6667, 1.0, 0.5337], ["C", 0.8333, 0.3333, 0.5337], ["C", 0.0, 0.6667, 0.5337], ["C", 0.0, 0.1667, 0.5337], ["Si", 0.1667, 0.5, 0.492], ["Si", 0.3333, 0.8333, 0.492], ["Si", 0.1667, 1.0, 0.492], ["Si", 0.3333, 0.3333, 0.492], ["Si", 0.5, 0.6667, 0.492], ["Si", 0.5, 0.1667, 0.492], ["Si", 0.6667, 0.5, 0.492], ["Si", 0.8333, 0.8333, 0.492], ["Si", 0.6667, 1.0, 0.492], ["Si", 0.8333, 0.3333, 0.492], ["Si", 0.0, 0.6667, 0.492], ["Si", 0.0, 0.1667, 0.492], ["C", 0.1667, 0.6667, 0.4782], ["C", 0.3333, 0.0, 0.4782], ["C", 0.1667, 0.1667, 0.4782], ["C", 0.3333, 0.5, 0.4782], ["C", 0.5, 0.8333, 0.4782], ["C", 0.5, 0.3333, 0.4782], ["C", 0.6667, 0.6667, 0.4782], ["C", 0.8333, 0.0, 0.4782], ["C", 0.6667, 0.1667, 0.4782], ["C", 0.8333, 0.5, 0.4782], ["C", 0.0, 0.8333, 0.4782], ["C", 0.0, 0.3333, 0.4782], ["Si", 0.1667, 0.6667, 0.4366], ["Si", 0.3333, 0.0, 0.4366], ["Si", 0.1667, 0.1667, 0.4366], ["Si", 0.3333, 0.5, 0.4366], ["Si", 0.5, 0.8333, 0.4366], ["Si", 0.5, 0.3333, 0.4366], ["Si", 0.6667, 0.6667, 0.4366], ["Si", 0.8333, 0.0, 0.4366], ["Si", 0.6667, 0.1667, 0.4366], ["Si", 0.8333, 0.5, 0.4366], ["Si", 0.0, 0.8333, 0.4366], ["Si", 0.0, 0.3333, 0.4366], ["C", 1.0, 0.5, 0.4229], ["C", 0.1667, 0.8333, 0.4229], ["C", 0.0, 0.0, 0.4229], ["C", 0.1667, 0.3333, 0.4229], ["C", 0.3333, 0.6667, 0.4229], ["C", 0.3333, 0.1667, 0.4229], ["C", 0.5, 0.5, 0.4229], ["C", 0.6667, 0.8333, 0.4229], ["C", 0.5, 1.0, 0.4229], ["C", 0.6667, 0.3333, 0.4229], ["C", 0.8333, 0.6667, 0.4229], ["C", 0.8333, 0.1667, 0.4229], ["Si", 1.0, 0.5, 0.3813], ["Si", 0.1667, 0.8333, 0.3813], ["Si", 0.0, 0.0, 0.3813], ["Si", 0.1667, 0.3333, 0.3813], ["Si", 0.3333, 0.6667, 0.3813], ["Si", 0.3333, 0.1667, 0.3813], ["Si", 0.5, 0.5, 0.3813], ["Si", 0.6667, 0.8333, 0.3813], ["Si", 0.5, 1.0, 0.3813], ["Si", 0.6667, 0.3333, 0.3813], ["Si", 0.8333, 0.6667, 0.3813], ["Si", 0.8333, 0.1667, 0.3813], ["C", 0.1667, 0.6667, 0.3674], ["C", 0.3333, 0.0, 0.3674], ["C", 0.1667, 0.1667, 0.3674], ["C", 0.3333, 0.5, 0.3674], ["C", 0.5, 0.8333, 0.3674], ["C", 0.5, 0.3333, 0.3674], ["C", 0.6667, 0.6667, 0.3674], ["C", 0.8333, 0.0, 0.3674], ["C", 0.6667, 0.1667, 0.3674], ["C", 0.8333, 0.5, 0.3674], ["C", 0.0, 0.8333, 0.3674], ["C", 0.0, 0.3333, 0.3674], ["H", 0.1667, 0.6667, 0.3439], ["H", 0.3333, 0.0, 0.3439], ["H", 0.1667, 0.1667, 0.3439], ["H", 0.3333, 0.5, 0.3439], ["H", 0.5, 0.8333, 0.3439], ["H", 0.5, 0.3333, 0.3439], ["H", 0.6667, 0.6667, 0.3439], ["H", 0.8333, 0.0, 0.3439], ["H", 0.6667, 0.1667, 0.3439], ["H", 0.8333, 0.5, 0.3439], ["H", 0.0, 0.8333, 0.3439], ["H", 0.0, 0.3333, 0.3439], ["Si", 0.0041, 0.509, 0.9985], ["Si", 0.1735, 0.84, 0.0021], ["Si", 0.0037, 0.0039, 0.0004], ["Si", 0.1749, 0.3387, 0.9994], ["Si", 0.3383, 0.6705, 0.9985], ["Si", 0.3349, 0.1689, 0.0005], ["Si", 0.505, 0.5049, 0.9994], ["Si", 0.6707, 0.8353, 0.0016], ["Si", 0.5029, 0.0042, 0.0013], ["Si", 0.6733, 0.3364, 0.9999], ["Si", 0.836, 0.6699, 0.0023], ["Si", 0.827, 0.1611, 0.9992], ["C", 0.1718, 0.6707, 0.0137], ["C", 0.3375, 0.0048, 0.0147], ["C", 0.1692, 0.1694, 0.0142], ["C", 0.3387, 0.5056, 0.0137], ["C", 0.5037, 0.837, 0.0135], ["C", 0.5033, 0.3362, 0.0127], ["C", 0.6698, 0.6694, 0.0148], ["C", 0.8367, 0.0023, 0.0141], ["C", 0.6684, 0.1688, 0.0148], ["C", 0.8368, 0.5038, 0.0141], ["C", 0.0035, 0.8367, 0.0143], ["C", 1.0, 0.335, 0.0103], ["Si", 0.1676, 0.6668, 0.0552], ["Si", 0.3342, 0.001, 0.056], ["Si", 0.1671, 0.1673, 0.0555], ["Si", 0.3343, 0.5011, 0.055], ["Si", 0.5003, 0.8336, 0.0553], ["Si", 0.5004, 0.3339, 0.0549], ["Si", 0.6668, 0.6668, 0.056], ["Si", 0.8341, 0.0008, 0.0556], ["Si", 0.6671, 0.167, 0.0557], ["Si", 0.834, 0.5004, 0.0555], ["Si", 0.0005, 0.8339, 0.0559], ["Si", 0.9997, 0.3337, 0.0541], ["C", 0.1667, 0.5, 0.0691], ["C", 0.3333, 0.8333, 0.0691], ["C", 0.1667, 1.0, 0.0691], ["C", 0.3333, 0.3333, 0.0691], ["C", 0.5, 0.6667, 0.0691], ["C", 0.5, 0.1667, 0.0691], ["C", 0.6667, 0.5, 0.0691], ["C", 0.8333, 0.8333, 0.0691], ["C", 0.6667, 1.0, 0.0691], ["C", 0.8333, 0.3333, 0.0691], ["C", 0.0, 0.6667, 0.0691], ["C", 0.0, 0.1667, 0.0691], ["Si", 0.1667, 0.5, 0.1108], ["Si", 0.3333, 0.8333, 0.1108], ["Si", 0.1667, 1.0, 0.1108], ["Si", 0.3333, 0.3333, 0.1108], ["Si", 0.5, 0.6667, 0.1108], ["Si", 0.5, 0.1667, 0.1108], ["Si", 0.6667, 0.5, 0.1108], ["Si", 0.8333, 0.8333, 0.1108], ["Si", 0.6667, 1.0, 0.1108], ["Si", 0.8333, 0.3333, 0.1108], ["Si", 0.0, 0.6667, 0.1108], ["Si", 0.0, 0.1667, 0.1108], ["C", 0.1667, 0.6667, 0.1246], ["C", 0.3333, 0.0, 0.1246], ["C", 0.1667, 0.1667, 0.1246], ["C", 0.3333, 0.5, 0.1246], ["C", 0.5, 0.8333, 0.1246], ["C", 0.5, 0.3333, 0.1246], ["C", 0.6667, 0.6667, 0.1246], ["C", 0.8333, 0.0, 0.1246], ["C", 0.6667, 0.1667, 0.1246], ["C", 0.8333, 0.5, 0.1246], ["C", 0.0, 0.8333, 0.1246], ["C", 0.0, 0.3333, 0.1246], ["Si", 0.1667, 0.6667, 0.1662], ["Si", 0.3333, 0.0, 0.1662], ["Si", 0.1667, 0.1667, 0.1662], ["Si", 0.3333, 0.5, 0.1662], ["Si", 0.5, 0.8333, 0.1662], ["Si", 0.5, 0.3333, 0.1662], ["Si", 0.6667, 0.6667, 0.1662], ["Si", 0.8333, 0.0, 0.1662], ["Si", 0.6667, 0.1667, 0.1662], ["Si", 0.8333, 0.5, 0.1662], ["Si", 0.0, 0.8333, 0.1662], ["Si", 0.0, 0.3333, 0.1662], ["C", 1.0, 0.5, 0.1799], ["C", 0.1667, 0.8333, 0.1799], ["C", 0.0, 0.0, 0.1799], ["C", 0.1667, 0.3333, 0.1799], ["C", 0.3333, 0.6667, 0.1799], ["C", 0.3333, 0.1667, 0.1799], ["C", 0.5, 0.5, 0.1799], ["C", 0.6667, 0.8333, 0.1799], ["C", 0.5, 1.0, 0.1799], ["C", 0.6667, 0.3333, 0.1799], ["C", 0.8333, 0.6667, 0.1799], ["C", 0.8333, 0.1667, 0.1799], ["Si", 1.0, 0.5, 0.2215], ["Si", 0.1667, 0.8333, 0.2215], ["Si", 0.0, 0.0, 0.2215], ["Si", 0.1667, 0.3333, 0.2215], ["Si", 0.3333, 0.6667, 0.2215], ["Si", 0.3333, 0.1667, 0.2215], ["Si", 0.5, 0.5, 0.2215], ["Si", 0.6667, 0.8333, 0.2215], ["Si", 0.5, 1.0, 0.2215], ["Si", 0.6667, 0.3333, 0.2215], ["Si", 0.8333, 0.6667, 0.2215], ["Si", 0.8333, 0.1667, 0.2215], ["C", 0.1667, 0.6667, 0.2354], ["C", 0.3333, 0.0, 0.2354], ["C", 0.1667, 0.1667, 0.2354], ["C", 0.3333, 0.5, 0.2354], ["C", 0.5, 0.8333, 0.2354], ["C", 0.5, 0.3333, 0.2354], ["C", 0.6667, 0.6667, 0.2354], ["C", 0.8333, 0.0, 0.2354], ["C", 0.6667, 0.1667, 0.2354], ["C", 0.8333, 0.5, 0.2354], ["C", 0.0, 0.8333, 0.2354], ["C", 0.0, 0.3333, 0.2354], ["H", 0.1667, 0.6667, 0.259], ["H", 0.3333, 0.0, 0.259], ["H", 0.1667, 0.1667, 0.259], ["H", 0.3333, 0.5, 0.259], ["H", 0.5, 0.8333, 0.259], ["H", 0.5, 0.3333, 0.259], ["H", 0.6667, 0.6667, 0.259], ["H", 0.8333, 0.0, 0.259], ["H", 0.6667, 0.1667, 0.259], ["H", 0.8333, 0.5, 0.259], ["H", 0.0, 0.8333, 0.259], ["H", 0.0, 0.3333, 0.259], ["Al", 0.9585, 0.8599, 0.6636], ["O", 0.1592, 0.314, 0.7321], ["B", 0.8005, 0.198, 0.8871], ["O", 0.515, 0.779, 0.6892], ["B", 0.1883, 0.8537, 0.6998], ["O", 0.1998, 0.3396, 0.8571], ["O", 0.3939, 0.4956, 0.7682], ["O", 0.3673, 0.5951, 0.9], ["O", 0.5103, 0.1577, 0.9218], ["O", 0.4197, 0.9069, 0.8262], ["O", 0.691, 0.6599, 0.9083], ["O", 0.0146, 0.0016, 0.6387], ["Al", 0.1366, 0.5607, 0.8142], ["O", 0.2503, 0.825, 0.7709], ["O", 0.5904, 0.1819, 0.7444], ["Al", 0.4849, 0.7912, 0.8272], ["B", 0.2051, 0.6852, 0.755], ["Al", 0.187, 0.8663, 0.8965], ["O", 0.7997, 0.3082, 0.6789], ["Al", 0.3817, 0.7275, 0.9267], ["O", 0.3027, 0.6878, 0.6396], ["O", 0.6046, 0.3677, 0.7072], ["O", 0.4718, 0.2516, 0.8623], ["O", 0.7228, 0.4467, 0.8274], ["O", 0.1325, 0.9539, 0.8135], ["Al", 0.7212, 0.9666, 0.9352], ["O", 0.8285, 0.171, 0.6395], ["Al", 0.3491, 0.0085, 0.9419], ["O", 0.3395, 0.7101, 0.7385], ["O", 0.6932, 0.3303, 0.9648], ["O", 0.9101, 0.8634, 0.8667], ["O", 0.0115, 0.7583, 0.9147], ["Al", 0.0213, 0.253, 0.837], ["Al", 0.5936, 0.9188, 0.6619], ["O", 0.8576, 0.9371, 0.9219], ["O", 0.1839, 0.5637, 0.776], ["Al", 0.9794, 0.9507, 0.8008], ["O", 0.6203, 0.7503, 0.7422], ["O", 0.3045, 0.8351, 0.9187], ["O", 0.2437, 0.7686, 0.6828], ["Al", 0.5489, 0.4047, 0.8421], ["O", 0.5234, 0.5256, 0.6374], ["O", 0.864, 0.7528, 0.8134], ["O", 0.3138, 0.1999, 0.6409], ["Al", 0.858, 0.4465, 0.8523], ["O", 0.3196, 0.6077, 0.8284], ["O", 0.2288, 0.2602, 0.6854], ["Al", 0.7127, 0.2956, 0.7173], ["O", 0.6095, 0.5803, 0.6909], ["O", 0.3634, 0.3269, 0.9112], ["O", 0.6484, 0.821, 0.6374], ["Al", 0.014, 0.7011, 0.9503], ["O", 0.2058, 0.3438, 0.9648], ["Al", 0.8633, 0.7225, 0.8917], ["O", 0.7788, 0.1186, 0.9638], ["O", 0.7993, 0.3209, 0.8809], ["Al", 0.3321, 0.4276, 0.8851], ["O", 0.1791, 0.3272, 0.6392], ["B", 0.242, 0.2626, 0.6554], ["B", 0.498, 0.4455, 0.7795], ["Al", 0.8264, 0.9633, 0.8562], ["O", 0.0087, 0.546, 0.9634], ["O", 0.6459, 0.5796, 0.7811], ["O", 0.9512, 0.4921, 0.6408], ["O", 0.1798, 0.8669, 0.8597], ["Al", 0.7147, 0.774, 0.776], ["O", 0.533, 0.5255, 0.9639], ["Al", 0.1966, 0.4001, 0.7651], ["O", 0.8422, 0.6805, 0.9646], ["O", 0.0949, 0.6942, 0.8201], ["O", 0.6854, 0.3498, 0.6382], ["O", 0.2642, 0.4951, 0.6953], ["Al", 0.6715, 0.6704, 0.6544], ["O", 0.0775, 0.8607, 0.6895], ["Al", 0.4125, 0.1981, 0.8969], ["B", 0.2156, 0.3568, 0.7041], ["B", 0.7838, 0.1817, 0.6673], ["O", 0.3227, 0.1534, 0.9639], ["O", 0.2758, 0.9259, 0.7227], ["O", 0.7375, 0.124, 0.913], ["B", 0.6671, 0.4864, 0.6914], ["O", 0.7134, 0.0622, 0.6842], ["O", 0.6291, 0.829, 0.8557], ["Al", 0.3097, 0.4362, 0.8253], ["O", 0.5045, 0.9843, 0.6398], ["Al", 0.5614, 0.6977, 0.8869], ["O", 0.8395, 0.712, 0.6365], ["O", 0.7993, 0.8287, 0.6817], ["Al", 0.3303, 0.6739, 0.6994], ["O", 0.0053, 0.0032, 0.9646], ["O", 0.8674, 0.1448, 0.868], ["O", 0.8792, 0.9235, 0.7701], ["Al", 0.2506, 0.8825, 0.8191], ["O", 0.1662, 0.8174, 0.6378], ["O", 0.4978, 0.5243, 0.8631], ["B", 0.9501, 0.529, 0.7471], ["O", 0.1486, 0.3363, 0.8028], ["O", 0.9897, 0.4104, 0.8342], ["Al", 0.6544, 0.7523, 0.7056], ["Al", 0.6814, 0.6729, 0.9478], ["O", 0.5601, 0.7762, 0.7935], ["O", 0.3569, 0.0771, 0.7655], ["Al", 0.2448, 0.2412, 0.9412], ["Al", 0.6571, 0.1817, 0.9432], ["O", 0.5026, 0.3325, 0.7658], ["B", 0.8111, 0.4271, 0.6572], ["O", 0.2535, 0.0398, 0.911], ["O", 0.793, 0.5295, 0.6754], ["O", 0.4976, 0.0149, 0.9647], ["B", 0.2345, 0.7563, 0.6517], ["O", 0.94, 0.0623, 0.8254], ["O", 0.6798, 0.8267, 0.9652], ["O", 0.8795, 0.4038, 0.733], ["O", 0.9033, 0.5556, 0.7732], ["O", 0.0862, 0.6358, 0.7364], ["Al", 0.7949, 0.5758, 0.7972], ["Al", 0.0055, 0.7832, 0.8409], ["B", 0.4876, 0.2011, 0.7573], ["O", 0.3464, 0.6779, 0.9632], ["O", 0.9007, 0.6196, 0.8659], ["O", 0.5683, 0.8265, 0.916], ["O", 0.1746, 0.8531, 0.9655], ["B", 0.295, 0.9451, 0.7525], ["Al", 0.4559, 0.6835, 0.7614], ["O", 0.4471, 0.4076, 0.8115], ["B", 0.9848, 0.0325, 0.9353], ["O", 0.0827, 0.1513, 0.9219]]}, "structure_after_r2scan": {"lattice_angstrom": [[9.228, 5.328, 0.0], [-9.228, 5.328, 0.0], [0.0, 0.0, 45.461]], "sites_fractional": [["Si", 0.9862, 0.496, 0.6046], ["Si", 0.1653, 0.8315, 0.6011], ["Si", 0.0013, 0.0013, 0.6032], ["Si", 0.1658, 0.3316, 0.603], ["Si", 0.3249, 0.6663, 0.6023], ["Si", 0.3283, 0.1721, 0.6041], ["Si", 0.5009, 0.5024, 0.6023], ["Si", 0.6608, 0.8311, 0.6009], ["Si", 0.4992, 0.9988, 0.604], ["Si", 0.6654, 0.3356, 0.6025], ["Si", 0.8342, 0.6741, 0.6004], ["Si", 0.8306, 0.1676, 0.6036], ["C", 0.1581, 0.6614, 0.5887], ["C", 0.3329, 0.0034, 0.591], ["C", 0.1636, 0.1668, 0.5882], ["C", 0.3311, 0.5018, 0.5899], ["C", 0.4942, 0.8316, 0.5886], ["C", 0.4971, 0.3329, 0.5894], ["C", 0.6656, 0.6687, 0.5873], ["C", 0.8313, 0.0003, 0.59], ["C", 0.6643, 0.1664, 0.5894], ["C", 0.8292, 0.5033, 0.5883], ["C", 0.0027, 0.8366, 0.5881], ["C", 0.9982, 0.3343, 0.5906], ["Si", 0.1643, 0.6646, 0.5474], ["Si", 0.3338, 0.0015, 0.5482], ["Si", 0.166, 0.1664, 0.5474], ["Si", 0.3329, 0.5005, 0.5478], ["Si", 0.4987, 0.8328, 0.5473], ["Si", 0.4993, 0.3328, 0.5478], ["Si", 0.6663, 0.6667, 0.5467], ["Si", 0.8334, 0.0004, 0.5479], ["Si", 0.666, 0.1662, 0.5478], ["Si", 0.8329, 0.5007, 0.5473], ["Si", 0.0008, 0.8341, 0.547], ["Si", 0.9998, 0.3336, 0.5482], ["C", 0.1667, 0.5, 0.5337], ["C", 0.3333, 0.8333, 0.5337], ["C", 0.1667, 1.0, 0.5337], ["C", 0.3333, 0.3333, 0.5337], ["C", 0.5, 0.6667, 0.5337], ["C", 0.5, 0.1667, 0.5337], ["C", 0.6667, 0.5, 0.5337], ["C", 0.8333, 0.8333, 0.5337], ["C", 0.6667, 1.0, 0.5337], ["C", 0.8333, 0.3333, 0.5337], ["C", 0.0, 0.6667, 0.5337], ["C", 0.0, 0.1667, 0.5337], ["Si", 0.1667, 0.5, 0.492], ["Si", 0.3333, 0.8333, 0.492], ["Si", 0.1667, 1.0, 0.492], ["Si", 0.3333, 0.3333, 0.492], ["Si", 0.5, 0.6667, 0.492], ["Si", 0.5, 0.1667, 0.492], ["Si", 0.6667, 0.5, 0.492], ["Si", 0.8333, 0.8333, 0.492], ["Si", 0.6667, 1.0, 0.492], ["Si", 0.8333, 0.3333, 0.492], ["Si", 0.0, 0.6667, 0.492], ["Si", 0.0, 0.1667, 0.492], ["C", 0.1667, 0.6667, 0.4782], ["C", 0.3333, 0.0, 0.4782], ["C", 0.1667, 0.1667, 0.4782], ["C", 0.3333, 0.5, 0.4782], ["C", 0.5, 0.8333, 0.4782], ["C", 0.5, 0.3333, 0.4782], ["C", 0.6667, 0.6667, 0.4782], ["C", 0.8333, 0.0, 0.4782], ["C", 0.6667, 0.1667, 0.4782], ["C", 0.8333, 0.5, 0.4782], ["C", 0.0, 0.8333, 0.4782], ["C", 0.0, 0.3333, 0.4782], ["Si", 0.1667, 0.6667, 0.4366], ["Si", 0.3333, 0.0, 0.4366], ["Si", 0.1667, 0.1667, 0.4366], ["Si", 0.3333, 0.5, 0.4366], ["Si", 0.5, 0.8333, 0.4366], ["Si", 0.5, 0.3333, 0.4366], ["Si", 0.6667, 0.6667, 0.4366], ["Si", 0.8333, 0.0, 0.4366], ["Si", 0.6667, 0.1667, 0.4366], ["Si", 0.8333, 0.5, 0.4366], ["Si", 0.0, 0.8333, 0.4366], ["Si", 0.0, 0.3333, 0.4366], ["C", 1.0, 0.5, 0.4229], ["C", 0.1667, 0.8333, 0.4229], ["C", 0.0, 0.0, 0.4229], ["C", 0.1667, 0.3333, 0.4229], ["C", 0.3333, 0.6667, 0.4229], ["C", 0.3333, 0.1667, 0.4229], ["C", 0.5, 0.5, 0.4229], ["C", 0.6667, 0.8333, 0.4229], ["C", 0.5, 1.0, 0.4229], ["C", 0.6667, 0.3333, 0.4229], ["C", 0.8333, 0.6667, 0.4229], ["C", 0.8333, 0.1667, 0.4229], ["Si", 1.0, 0.5, 0.3813], ["Si", 0.1667, 0.8333, 0.3813], ["Si", 0.0, 0.0, 0.3813], ["Si", 0.1667, 0.3333, 0.3813], ["Si", 0.3333, 0.6667, 0.3813], ["Si", 0.3333, 0.1667, 0.3813], ["Si", 0.5, 0.5, 0.3813], ["Si", 0.6667, 0.8333, 0.3813], ["Si", 0.5, 1.0, 0.3813], ["Si", 0.6667, 0.3333, 0.3813], ["Si", 0.8333, 0.6667, 0.3813], ["Si", 0.8333, 0.1667, 0.3813], ["C", 0.1667, 0.6667, 0.3674], ["C", 0.3333, 0.0, 0.3674], ["C", 0.1667, 0.1667, 0.3674], ["C", 0.3333, 0.5, 0.3674], ["C", 0.5, 0.8333, 0.3674], ["C", 0.5, 0.3333, 0.3674], ["C", 0.6667, 0.6667, 0.3674], ["C", 0.8333, 0.0, 0.3674], ["C", 0.6667, 0.1667, 0.3674], ["C", 0.8333, 0.5, 0.3674], ["C", 0.0, 0.8333, 0.3674], ["C", 0.0, 0.3333, 0.3674], ["H", 0.1667, 0.6667, 0.3439], ["H", 0.3333, 0.0, 0.3439], ["H", 0.1667, 0.1667, 0.3439], ["H", 0.3333, 0.5, 0.3439], ["H", 0.5, 0.8333, 0.3439], ["H", 0.5, 0.3333, 0.3439], ["H", 0.6667, 0.6667, 0.3439], ["H", 0.8333, 0.0, 0.3439], ["H", 0.6667, 0.1667, 0.3439], ["H", 0.8333, 0.5, 0.3439], ["H", 0.0, 0.8333, 0.3439], ["H", 0.0, 0.3333, 0.3439], ["Si", 0.0025, 0.503, 0.9986], ["Si", 0.1719, 0.8349, 0.0019], ["Si", 0.0022, 0.9998, 0.0004], ["Si", 0.1737, 0.3338, 0.999], ["Si", 0.3365, 0.6647, 0.9987], ["Si", 0.3333, 0.1636, 0.0003], ["Si", 0.5037, 0.5002, 0.9992], ["Si", 0.6697, 0.8307, 0.0019], ["Si", 0.5014, 0.9985, 0.0015], ["Si", 0.6714, 0.3309, 0.9992], ["Si", 0.8347, 0.6654, 0.0022], ["Si", 0.8257, 0.1563, 0.9989], ["C", 0.1705, 0.6663, 0.0137], ["C", 0.3361, 0.0001, 0.0146], ["C", 0.1681, 0.1653, 0.0141], ["C", 0.337, 0.5005, 0.0136], ["C", 0.5024, 0.8321, 0.0136], ["C", 0.502, 0.3316, 0.0124], ["C", 0.6688, 0.6649, 0.0149], ["C", 0.8357, 0.9984, 0.0141], ["C", 0.6672, 0.1644, 0.0146], ["C", 0.8348, 0.4989, 0.0139], ["C", 0.0025, 0.833, 0.0141], ["C", 0.9993, 0.3304, 0.0102], ["Si", 0.1674, 0.6661, 0.0552], ["Si", 0.3338, 0.0002, 0.0559], ["Si", 0.167, 0.1666, 0.0554], ["Si", 0.3341, 0.5002, 0.055], ["Si", 0.5001, 0.8328, 0.0553], ["Si", 0.5001, 0.333, 0.0547], ["Si", 0.6667, 0.666, 0.0559], ["Si", 0.8339, 0.0002, 0.0555], ["Si", 0.6668, 0.1664, 0.0556], ["Si", 0.8334, 0.4994, 0.0554], ["Si", 0.0003, 0.8333, 0.0557], ["Si", 0.9995, 0.3327, 0.0541], ["C", 0.1667, 0.5, 0.0691], ["C", 0.3333, 0.8333, 0.0691], ["C", 0.1667, 1.0, 0.0691], ["C", 0.3333, 0.3333, 0.0691], ["C", 0.5, 0.6667, 0.0691], ["C", 0.5, 0.1667, 0.0691], ["C", 0.6667, 0.5, 0.0691], ["C", 0.8333, 0.8333, 0.0691], ["C", 0.6667, 1.0, 0.0691], ["C", 0.8333, 0.3333, 0.0691], ["C", 0.0, 0.6667, 0.0691], ["C", 0.0, 0.1667, 0.0691], ["Si", 0.1667, 0.5, 0.1108], ["Si", 0.3333, 0.8333, 0.1108], ["Si", 0.1667, 1.0, 0.1108], ["Si", 0.3333, 0.3333, 0.1108], ["Si", 0.5, 0.6667, 0.1108], ["Si", 0.5, 0.1667, 0.1108], ["Si", 0.6667, 0.5, 0.1108], ["Si", 0.8333, 0.8333, 0.1108], ["Si", 0.6667, 1.0, 0.1108], ["Si", 0.8333, 0.3333, 0.1108], ["Si", 0.0, 0.6667, 0.1108], ["Si", 0.0, 0.1667, 0.1108], ["C", 0.1667, 0.6667, 0.1246], ["C", 0.3333, 0.0, 0.1246], ["C", 0.1667, 0.1667, 0.1246], ["C", 0.3333, 0.5, 0.1246], ["C", 0.5, 0.8333, 0.1246], ["C", 0.5, 0.3333, 0.1246], ["C", 0.6667, 0.6667, 0.1246], ["C", 0.8333, 0.0, 0.1246], ["C", 0.6667, 0.1667, 0.1246], ["C", 0.8333, 0.5, 0.1246], ["C", 0.0, 0.8333, 0.1246], ["C", 0.0, 0.3333, 0.1246], ["Si", 0.1667, 0.6667, 0.1662], ["Si", 0.3333, 0.0, 0.1662], ["Si", 0.1667, 0.1667, 0.1662], ["Si", 0.3333, 0.5, 0.1662], ["Si", 0.5, 0.8333, 0.1662], ["Si", 0.5, 0.3333, 0.1662], ["Si", 0.6667, 0.6667, 0.1662], ["Si", 0.8333, 0.0, 0.1662], ["Si", 0.6667, 0.1667, 0.1662], ["Si", 0.8333, 0.5, 0.1662], ["Si", 0.0, 0.8333, 0.1662], ["Si", 0.0, 0.3333, 0.1662], ["C", 1.0, 0.5, 0.1799], ["C", 0.1667, 0.8333, 0.1799], ["C", 0.0, 0.0, 0.1799], ["C", 0.1667, 0.3333, 0.1799], ["C", 0.3333, 0.6667, 0.1799], ["C", 0.3333, 0.1667, 0.1799], ["C", 0.5, 0.5, 0.1799], ["C", 0.6667, 0.8333, 0.1799], ["C", 0.5, 1.0, 0.1799], ["C", 0.6667, 0.3333, 0.1799], ["C", 0.8333, 0.6667, 0.1799], ["C", 0.8333, 0.1667, 0.1799], ["Si", 1.0, 0.5, 0.2215], ["Si", 0.1667, 0.8333, 0.2215], ["Si", 0.0, 0.0, 0.2215], ["Si", 0.1667, 0.3333, 0.2215], ["Si", 0.3333, 0.6667, 0.2215], ["Si", 0.3333, 0.1667, 0.2215], ["Si", 0.5, 0.5, 0.2215], ["Si", 0.6667, 0.8333, 0.2215], ["Si", 0.5, 1.0, 0.2215], ["Si", 0.6667, 0.3333, 0.2215], ["Si", 0.8333, 0.6667, 0.2215], ["Si", 0.8333, 0.1667, 0.2215], ["C", 0.1667, 0.6667, 0.2354], ["C", 0.3333, 0.0, 0.2354], ["C", 0.1667, 0.1667, 0.2354], ["C", 0.3333, 0.5, 0.2354], ["C", 0.5, 0.8333, 0.2354], ["C", 0.5, 0.3333, 0.2354], ["C", 0.6667, 0.6667, 0.2354], ["C", 0.8333, 0.0, 0.2354], ["C", 0.6667, 0.1667, 0.2354], ["C", 0.8333, 0.5, 0.2354], ["C", 0.0, 0.8333, 0.2354], ["C", 0.0, 0.3333, 0.2354], ["H", 0.1667, 0.6667, 0.259], ["H", 0.3333, 0.0, 0.259], ["H", 0.1667, 0.1667, 0.259], ["H", 0.3333, 0.5, 0.259], ["H", 0.5, 0.8333, 0.259], ["H", 0.5, 0.3333, 0.259], ["H", 0.6667, 0.6667, 0.259], ["H", 0.8333, 0.0, 0.259], ["H", 0.6667, 0.1667, 0.259], ["H", 0.8333, 0.5, 0.259], ["H", 0.0, 0.8333, 0.259], ["H", 0.0, 0.3333, 0.259], ["Al", 0.9538, 0.8567, 0.6634], ["O", 0.1576, 0.2947, 0.731], ["B", 0.7894, 0.1663, 0.8868], ["O", 0.5087, 0.7683, 0.6891], ["B", 0.175, 0.8307, 0.6992], ["O", 0.1936, 0.3079, 0.8564], ["O", 0.3858, 0.4682, 0.7683], ["O", 0.3607, 0.5711, 0.8993], ["O", 0.5051, 0.1409, 0.9216], ["O", 0.4112, 0.8705, 0.8252], ["O", 0.6894, 0.6369, 0.9085], ["O", 0.0145, 0.9984, 0.6387], ["Al", 0.1307, 0.5277, 0.8146], ["O", 0.2365, 0.7925, 0.7708], ["O", 0.5672, 0.1615, 0.7358], ["Al", 0.478, 0.7566, 0.8275], ["B", 0.1936, 0.6534, 0.7553], ["Al", 0.1848, 0.8433, 0.8965], ["O", 0.7953, 0.303, 0.679], ["Al", 0.3781, 0.7052, 0.9265], ["O", 0.3007, 0.6796, 0.6392], ["O", 0.6878, 0.4328, 0.7194], ["O", 0.4565, 0.2182, 0.8616], ["O", 0.7135, 0.4131, 0.8275], ["O", 0.1246, 0.9191, 0.8132], ["Al", 0.7156, 0.9495, 0.9354], ["O", 0.8275, 0.168, 0.6396], ["Al", 0.3445, 0.9922, 0.942], ["O", 0.3288, 0.6827, 0.7382], ["O", 0.6891, 0.3201, 0.9641], ["O", 0.9033, 0.8293, 0.8665], ["O", 0.0089, 0.7327, 0.9141], ["Al", 0.0139, 0.2194, 0.837], ["Al", 0.5892, 0.9101, 0.6618], ["O", 0.8547, 0.9237, 0.9218], ["O", 0.1807, 0.536, 0.7763], ["Al", 0.9697, 0.9138, 0.8012], ["O", 0.6082, 0.7247, 0.7421], ["O", 0.3062, 0.8173, 0.9183], ["O", 0.2298, 0.7461, 0.6826], ["Al", 0.5405, 0.3731, 0.8421], ["O", 0.5212, 0.519, 0.6372], ["O", 0.859, 0.7158, 0.8134], ["O", 0.3147, 0.1933, 0.6399], ["Al", 0.8503, 0.4132, 0.8516], ["O", 0.3131, 0.5727, 0.8283], ["O", 0.2264, 0.2448, 0.6842], ["Al", 0.7254, 0.2912, 0.7181], ["O", 0.6136, 0.5727, 0.6912], ["O", 0.3583, 0.3059, 0.9111], ["O", 0.6444, 0.8129, 0.6375], ["Al", 0.0109, 0.6899, 0.9506], ["O", 0.2023, 0.3347, 0.9643], ["Al", 0.8579, 0.6883, 0.8914], ["O", 0.7767, 0.1105, 0.9635], ["O", 0.7881, 0.2881, 0.8799], ["Al", 0.3245, 0.4026, 0.8845], ["O", 0.1791, 0.32, 0.6386], ["B", 0.2407, 0.2527, 0.6542], ["B", 0.4888, 0.4154, 0.7783], ["Al", 0.821, 0.9318, 0.857], ["O", 0.0063, 0.5357, 0.9634], ["O", 0.6391, 0.5461, 0.78], ["O", 0.951, 0.4859, 0.6402], ["O", 0.174, 0.8358, 0.8598], ["Al", 0.7036, 0.7398, 0.7752], ["O", 0.5316, 0.5196, 0.9637], ["Al", 0.1887, 0.3709, 0.7648], ["O", 0.8412, 0.6743, 0.9645], ["O", 0.0899, 0.6611, 0.8206], ["O", 0.6847, 0.3434, 0.6377], ["O", 0.2575, 0.4776, 0.6941], ["Al", 0.669, 0.6611, 0.6542], ["O", 0.0676, 0.8434, 0.6888], ["Al", 0.4033, 0.1748, 0.8968], ["B", 0.212, 0.3398, 0.7031], ["B", 0.78, 0.1756, 0.6671], ["O", 0.3187, 0.1422, 0.9637], ["O", 0.2567, 0.896, 0.7232], ["O", 0.7242, 0.0968, 0.9127], ["B", 0.6979, 0.5055, 0.6953], ["O", 0.7096, 0.055, 0.6837], ["O", 0.6232, 0.7971, 0.8557], ["Al", 0.3012, 0.4006, 0.8241], ["O", 0.5031, 0.9776, 0.6395], ["Al", 0.5565, 0.6686, 0.8871], ["O", 0.838, 0.7115, 0.6361], ["O", 0.7953, 0.824, 0.6821], ["Al", 0.3232, 0.6558, 0.6989], ["O", 0.0037, 0.9987, 0.9645], ["O", 0.8584, 0.1123, 0.8683], ["O", 0.8708, 0.8855, 0.7702], ["Al", 0.2431, 0.8495, 0.8198], ["O", 0.1674, 0.8122, 0.6376], ["O", 0.4932, 0.4949, 0.8633], ["B", 0.9438, 0.482, 0.7496], ["O", 0.1397, 0.3023, 0.8019], ["O", 0.9821, 0.3759, 0.8339], ["Al", 0.6492, 0.7434, 0.7056], ["Al", 0.6801, 0.6654, 0.9474], ["O", 0.5521, 0.7425, 0.7937], ["O", 0.3566, 0.0456, 0.7652], ["Al", 0.2401, 0.2289, 0.9416], ["Al", 0.6516, 0.1673, 0.9434], ["O", 0.4802, 0.2997, 0.7632], ["B", 0.8108, 0.423, 0.6561], ["O", 0.2463, 0.016, 0.9108], ["O", 0.7949, 0.5277, 0.6733], ["O", 0.4946, 0.0039, 0.9648], ["B", 0.2294, 0.7445, 0.6512], ["O", 0.9332, 0.0286, 0.8258], ["O", 0.6796, 0.8189, 0.9656], ["O", 0.8845, 0.3491, 0.7376], ["O", 0.8927, 0.5066, 0.7752], ["O", 0.071, 0.5966, 0.7373], ["Al", 0.7854, 0.5399, 0.7971], ["Al", 0.9993, 0.7485, 0.841], ["B", 0.4731, 0.1739, 0.7537], ["O", 0.3436, 0.6665, 0.9633], ["O", 0.8952, 0.5854, 0.8659], ["O", 0.5661, 0.798, 0.9165], ["O", 0.1727, 0.8439, 0.9651], ["B", 0.2838, 0.9131, 0.7526], ["Al", 0.4441, 0.6555, 0.7616], ["O", 0.4416, 0.376, 0.8109], ["B", 0.9816, 0.0221, 0.9349], ["O", 0.0804, 0.1395, 0.9211]]}, "definitions": "The barrier for holes is the channel's valence edge less the insulator's, and that for electrons is the insulator's conduction edge less the channel's. By our own rule, the glass's valence edge passes over one filled level for every 20 anions, which in oxides usually puts it 0.2 to 0.7 eV under the highest, and with nitrogen can put it further. Its conduction edge passes over up to as many empty levels that are spread over fewer than ten atoms.", "run_times": ["r²SCAN and HSE06 on the channel's crystal (8 atoms): 8 s on 16 vCPUs (Intel Xeon).", "melt, quench and vibrations of the glass with PET-MAD, 6 runs (125 atoms): 1,975 to 2,068 s each on 4 vCPUs (AMD EPYC).", "r²SCAN relaxation of the glass in the DFT code, 6 runs (125 atoms): 173 to 475 s each on 16 vCPUs (AMD EPYC, Intel Xeon).", "levels of the glass in the DFT code, once with HSE06 and twice with dielectric-dependent PBE0, 6 runs (125 atoms): 209 to 806 s each on 16 vCPUs (AMD EPYC).", "melt and quench of the insulator on the channel with PET-MAD, 10 runs (295 atoms): 1,276 to 2,030 s each on 16 vCPUs (AMD EPYC).", "r²SCAN relaxation of the stack in the DFT code, 10 runs (391 atoms): 127 to 866 s each on 16 vCPUs (AMD EPYC, Intel Xeon)."]}